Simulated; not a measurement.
{"formula": "NbMn3Pd12", "space_group": "P4/mmm", "property": "electric field gradients and quadrupole couplings", "method": {"name": "r²SCAN", "program": "our DFT code", "known_error": "In our tests on 74 crystals, none a known magnet or with a U, 83 quadrupole couplings lay typically 10% from the measured ones, but small ones can be far off, and in four salts with nearly degenerate d orbitals Fe's Mössbauer splittings were mostly 1.6 to 3 times too large."}, "notes": ["The gradients are for atoms at rest. Vzz is the tensor's principal value of largest size. A coupling is the size of eQVzz/h, for the isotope's tabulated quadrupole moment Q (Stone, IAEA, INDC(NDS)-0833, 2021). A site's number counts its element's sites in the structure's order.", "The gradients are those of the magnetic state, whose order, uneven filling of the orbitals or slight distortion can give a site a gradient or an asymmetry that the structure's symmetry forbids. Where it makes a site's atoms differ, the largest is given. An NQR line leaves out the hyperfine field of that order, which would split it.", "The remaining notes are on the crystal's structure and ground state.", "r²SCAN can give a metal moments that are too large, or that the real one lacks, and can choose the wrong order."], "caution": "Some of these results are doubtful; see the notes after them.", "structure": {"cell": {"a": 3.913, "c": 15.638}, "sites": [["Nb", "1a", 0, 0, 0], ["Mn", "1b", 0, 0, 0.5], ["Mn", "2g", 0, 0, 0.254], ["Pd", "1c", 0.5, 0.5, 0], ["Pd", "1d", 0.5, 0.5, 0.5], ["Pd", "2h", 0.5, 0.5, 0.2498], ["Pd", "4i", 0, 0.5, 0.1233], ["Pd", "4i", 0, 0.5, 0.3758]], "relaxed_in": "r²SCAN", "starting_structure": "a calculated one from the Alexandria database"}, "values": {"sites": {"Nb": {"Vzz_1e21_V_per_m2": -0.92, "asymmetry": 0.0, "Vzz_axis": "along c", "isotope": "93Nb", "quadrupole_coupling_size_MHz": 7.11, "highest_NQR_line_MHz": 1.19}, "Mn1": {"Vzz_1e21_V_per_m2": -0.07, "asymmetry": 0.0, "isotope": "55Mn", "quadrupole_coupling_size_MHz": 0.526, "highest_NQR_line_MHz": 0.158}, "Mn2": {"Vzz_1e21_V_per_m2": 0.41, "asymmetry": 0.0, "isotope": "55Mn", "quadrupole_coupling_size_MHz": 3.24, "highest_NQR_line_MHz": 0.973}, "Pd1": {"Vzz_1e21_V_per_m2": -9.29, "asymmetry": 0.0, "isotope": "105Pd", "quadrupole_coupling_size_MHz": 148, "highest_NQR_line_MHz": 44.5}, "Pd2": {"Vzz_1e21_V_per_m2": -1.31, "asymmetry": 0.0, "isotope": "105Pd", "quadrupole_coupling_size_MHz": 20.8, "highest_NQR_line_MHz": 6.25}, "Pd3": {"Vzz_1e21_V_per_m2": -2.86, "asymmetry": 0.0, "isotope": "105Pd", "quadrupole_coupling_size_MHz": 45.6, "highest_NQR_line_MHz": 13.7}, "Pd4": {"Vzz_1e21_V_per_m2": -6.53, "asymmetry": 0.02, "isotope": "105Pd", "quadrupole_coupling_size_MHz": 104, "highest_NQR_line_MHz": 31.3}, "Pd5": {"Vzz_1e21_V_per_m2": -2.36, "asymmetry": 0.37, "isotope": "105Pd", "quadrupole_coupling_size_MHz": 37.7, "highest_NQR_line_MHz": 11.0}}}, "ground_state": {"method": "r²SCAN", "program": "our DFT code", "energy_above_hull_meV_per_atom": 10, "magnetic_order": "ferromagnetic", "kind_of_order_is_decided_in_this_method": false}, "notes_on_the_results": {"notes": ["At Nb, a coarser mesh of k-points changes the gradient by 11%.", "By Löwdin's projections, Nb's d orbitals hold 4.03 electrons, and dxy + dx²−y² − (dxz + dyz)/2 − dz² is −0.02, with z along the axis of Vzz. These counts move charge from anions to cations, so they compare only between sites with like neighbours, and to about 0.03 electron. A positive imbalance makes Vzz more positive, but uneven p orbitals, which aren't counted, often outweigh it.", "The gradient at Pd1, Pd2, Pd3, Pd4 and Pd5 is what is left of large parts that cancel. In our repeats of gradients over 0.3 × 10²¹ V/m² that passed our other checks, our DFT code's and VASP's sizes differed by over a quarter at 3 of 36 sites of Pd and 12 of 55 of Pt.", "At Mn1, Mn2, Pd1, Pd2, Pd3, Pd4 and Pd5, a coarser mesh of k-points may change the gradient by up to a quarter, or by 0.04 × 10²¹ V/m² where it is small.", "The remaining notes are on the crystal's structure and ground state.", "The magnetic order is undecided, since the lowest states are too close to rank with confidence."]}, "run_times": {"this_property": ["Our DFT code, r²SCAN single point with electric field gradients, 2 runs (16 atoms, spin-polarised): 85 s (392 k-points) and 2.2 min (768 k-points) on 16 vCPUs (Intel Xeon).", "Our DFT code, r²SCAN single point (16 atoms, 1,152 k-points, spin-polarised): 3.3 min on 16 vCPUs (Intel Xeon).", "Together these used 1.9 vCPU-hours."]}}